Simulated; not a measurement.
{"formula": "Ba2LuUO6", "space_group": "I4/m", "property": "band gap", "method": {"name": "HSE06, without phonons or spin–orbit coupling", "program": "dft", "known_error": "We have no test on such magnets, and in our tests on four magnetic dioxides of actinides HSE06 missed the measured gap by 0.3 eV on average."}, "notes": ["Whether the gap is direct is judged in the zone of the magnetic cell, which is twice as large as the crystal's primitive cell and folds its bands.", "Spin–orbit coupling, which is left out, splits a partly filled f shell, and may change this gap markedly.", "The remaining notes are on the crystal's structure and ground state.", "The ground state's moments on uranium are the spins alone, without the orbital moments that spin–orbit coupling brings. The real moments on uranium, and their order, may be quite different, or they may vanish.", "r²SCAN+U can choose the wrong magnetic order, or give one to a crystal that really has none."], "caution": "The crystal's structure or ground state is in some doubt; see the notes after the results.", "structure": {"cell": {"a": 6.078, "c": 8.73}, "sites": [["Ba", "4d", 0, 0.5, 0.25], ["Lu", "2a", 0, 0, 0], ["U", "2b", 0, 0, 0.5], ["O", "4e", 0, 0, 0.253], ["O", "8h", 0.2075, 0.2992, 0]], "relaxed_in": "r²SCAN+U (U = 1 eV on uranium)", "starting_structure": "a calculated one from the Alexandria database"}, "values": {"band_gap_eV": 4.06, "gap_type": "direct", "least_direct_gap_eV": 4.06, "band_gap_with_spin_orbit_eV": null, "sizes_of_the_largest_moments_within_atomic_spheres_μB": {"U": 0.88}}, "ground_state": {"method": "r²SCAN+U", "program": "dft", "energy_above_hull_meV_per_atom": 0, "band_gap_eV": 2.84, "band_gap_with_spin_orbit_eV": 2.6, "magnetic_order": "antiferromagnetic", "kind_of_order_is_decided_in_this_method": false}, "notes_on_the_results": {"notes": ["HSE06 with spin–orbit coupling isn't set up here for magnets. The change that the coupling makes in r²SCAN+U would leave a gap of 3.81 eV, but what it does to this partly filled shell there needn't hold in HSE06.", "The remaining notes are on the crystal's structure and ground state.", "The magnetic order is undecided, since the lowest states are too close to rank with confidence.", "The gap depends on the order: in r²SCAN+U and on the same k-points, another state, with a net moment of 1.0 μB per formula unit, has a gap that is 0.07 eV narrower."]}, "run_times": {"this_property": ["HSE06 single point with band energies, 2 runs (20 atoms, 24 k-points, bands at 5 k-points, spin-polarised): 8.0 to 9.2 min each on 16 vCPUs (Intel Xeon).", "PBEsol+U single point, 2 runs (20 atoms, 12 k-points, spin-polarised): 35 to 37 s each on 4 vCPUs (Intel Xeon).", "PBEsol+U search for the lowest filling of the orbitals (20 atoms, 12 k-points, spin-polarised, light settings): 89 s on 4 vCPUs (Intel Xeon).", "Together these used 4.7 vCPU-hours."]}}